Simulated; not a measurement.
{"formula": "Ti2Co3Sn", "space_group": "P-3m1", "property": "relaxed structure and formation energy", "method": {"name": "r²SCAN", "program": "dft", "known_error": "On magnetic metals in our tests, it missed measured formation enthalpies by 0.08 eV per atom and volumes by 2% on average. Its competing phases and elements may have used any of our builds. Put on one zero, their energies agreed within 0.13 meV per atom in nine of ten, but about one magnetic run in fifty ended in another state."}, "notes": ["A learned potential took the relaxation's first steps, and DFT finished it. No distortion of lower symmetry was looked for, except any that an order of spins or orbitals brings, so the crystal may be unstable against one.", "The values with spin–orbit coupling rest on a further run, with no atom moved and the spins started along c. All the others leave it out.", "The hull is built from a list of measured and predicted phases of these elements, in the same method. Most of those were relaxed by a learned potential and then loosely by DFT, which in a few left the potential's cell as it was.", "In our tests the cohesive energies of 22 transition metals missed by 0.4 eV per atom on average, and a compound carries its elements' errors in proportion.", "The states at the Fermi level are averaged over about 0.1 eV.", "A label such as Ti1 counts that element's sites, in the structure's order.", "The formation energy is relative to ω-Ti (lower in r²SCAN than its usual form), ferromagnetic fcc Co (lower in r²SCAN than its usual form) and grey Sn.", "Our list of phases has no other structure of this formula, so none was compared.", "r²SCAN puts the magnetic metals Cr, Fe and Co too low in energy beside many of their compounds, so one that has been made can seem unstable, most of all where that element is among its competing phases. In our tests, the formation energies of CoSb, Co₂P, Zr₂Co, HfCo₂, FeGe, FeSi and Cr₃Si lay about 0.1 to 0.2 eV per atom above measured ones, but those of Pt's alloys with Cr or Fe (CrPt₃, FePt, FePt₃ and Fe₃Pt) lay about as far below. r²SCAN puts grey tin, the reference for Sn, about 0.1 eV per atom too far below white tin, the metal (against the real difference in Mehl et al., arXiv:2010.07168). So a metal's formation energy can be about 0.1 eV too high for each Sn atom, as our fit to measured intermetallics also finds, with a wide scatter. That changes its energy above the hull only where elemental Sn is a competing phase.", "r²SCAN can give a metal moments that are too large, or that the real one lacks, and can choose the wrong order."], "values": {"formation_energy_eV_per_atom": -0.391, "energy_above_hull_meV_per_atom": 0, "cohesive_energy_eV_per_atom": 4.86, "band_gap_eV": 0.0, "states_at_fermi_level_per_eV_per_atom": 0.26, "unenhanced_sommerfeld_coefficient_mJ_per_K2_per_mol_of_atoms": 0.61, "density_g_per_cm3": 7.88, "volume_Å3_per_atom": 13.74, "magnetic_order": "ferromagnetic", "kind_of_order_is_decided_in_this_method": true, "net_moment_μB_per_formula_unit": 3.0, "formation_energy_with_spin_orbit_eV_per_atom": -0.39, "band_gap_with_spin_orbit_eV": 0.0, "states_at_fermi_level_with_spin_orbit_per_eV_per_atom": 0.26, "dimensions_of_bonding": 3, "is_polar": false, "nearest_neighbours_Å": {"Ti–Co": 2.52, "Co–Sn": 2.62}, "neighbours": {"Ti1": "8 Co (2 at 2.52 and 6 at 2.58 Å) and 6 Ti at 3.03 Å", "Ti2": "8 Co (6 at 2.60 and 2 at 2.74 Å) and 6 Sn at 3.03 Å", "Ti3": "8 Co at 2.56 to 2.64 Å, 3 Sn at 3.00 Å and 3 Ti at 3.03 Å", "Co1": "5 Ti (1 at 2.52, 3 at 2.57 and 1 at 2.74 Å), 3 Sn at 2.64 Å and 6 Co (3 at 3.00 and 3 at 3.09 Å)", "Co2": "4 Ti (3 at 2.60 and 1 at 2.63 Å), 4 Sn (3 at 2.62 and 1 at 2.63 Å) and 6 Co (3 at 3.00 and 3 at 3.09 Å)", "Co3": "7 Ti (1 at 2.56, 3 at 2.58 and 3 at 2.64 Å), 1 Sn at 2.69 Å and 6 Co (3 at 2.92 and 3 at 3.00 Å)", "Sn": "8 Co at 2.62 to 2.69 Å and 6 Ti (3 at 3.00 and 3 at 3.03 Å)"}, "lowest_mixture_of_other_formulas": [{"formula": "Co2TiSn", "space_group": "Fm-3m", "share_of_atoms": 0.667, "formation_energy_eV_per_atom": -0.373, "structure_is_from": "the Materials Project"}, {"formula": "TiCo", "space_group": "Pm-3m", "share_of_atoms": 0.333, "formation_energy_eV_per_atom": -0.408, "structure_is_from": "the Materials Project"}], "energy_above_that_mixture_meV_per_atom": -6}, "structure": {"cell": {"a": 4.257, "c": 10.508}, "sites": [["Ti", "1a", 0, 0, 0], ["Ti", "1b", 0, 0, 0.5], ["Ti", "2d", "1/3", "2/3", 0.1681], ["Co", "2c", 0, 0, 0.2395], ["Co", "2d", "1/3", "2/3", 0.4184], ["Co", "2d", "1/3", "2/3", 0.9246], ["Sn", "2d", "1/3", "2/3", 0.6683]], "relaxed_in": "r²SCAN", "before_relaxation": {"source": "a calculated one from the Alexandria database", "space_group": "P-3m1", "cell": {"a": 4.265, "c": 10.548}, "sites": [["Ti", "1a", 0, 0, 0], ["Ti", "1b", 0, 0, 0.5], ["Ti", "2d", "1/3", "2/3", 0.1669], ["Co", "2c", 0, 0, 0.2365], ["Co", "2d", "1/3", "2/3", 0.4196], ["Co", "2d", "1/3", "2/3", 0.9267], ["Sn", "2d", "1/3", "2/3", 0.6694]]}}, "notes_on_the_results": {"notes": ["The relaxed crystal is itself among the listed phases, one from Alexandria.", "It has no gap, as the valence and conduction bands overlap, by at least 0.44 eV.", "With spin–orbit coupling it has no gap, as the valence and conduction bands, of both spins together, overlap by at least 0.44 eV. Without it there is none, as they overlap by at least 0.44 eV. The two overlaps come from different k-points, so a change in them needn't all be the coupling's."]}, "run_times": {"relaxation_and_ground_state": ["The learned potential PET-OMat, first guess at the structure, which DFT may not use (12 atoms): 8 s on 4 vCPUs (AMD EPYC).", "r²SCAN single point, 3 runs (12 atoms, spin-polarised): from 26 s (81 k-points) to 7.8 min (243 k-points, light settings) on 4 vCPUs (AMD EPYC), summing to 8.9 min.", "r²SCAN single point (24 atoms, 162 k-points, spin-polarised, light settings): 32 s on 16 vCPUs (AMD EPYC).", "r²SCAN relaxation, 4 runs (spin-polarised, 5 steps): from 15 s (12 atoms, 243 k-points) to 61 s (24 atoms, 120 k-points) on 16 vCPUs (AMD EPYC), summing to 2.2 min.", "r²SCAN single point, 9 runs (12 atoms, light settings): from 11 s (243 k-points) to 48 s (243 k-points, spin-polarised) on 4 vCPUs, summing to 4.7 min.", "r²SCAN single point, 29 runs (spin-polarised): from 9 s (12 atoms, 400 k-points, light settings) to 92 s (48 atoms, 144 k-points, light settings) on 16 vCPUs, summing to 19 min.", "r²SCAN single point with band energies, 5 runs (12 atoms, 576 k-points, spin-polarised): from 15 s (bands at 41 k-points) to 34 s (bands at 452 k-points) on 16 vCPUs (AMD EPYC), summing to 1.9 min.", "r²SCAN single point with density of states (12 atoms, 144 k-points, 1,152-point k-mesh for the density of states, spin-polarised): 14 s on 16 vCPUs (Intel Xeon).", "r²SCAN+SOC single point with density of states (12 atoms, 144 k-points, 1,152-point k-mesh for the density of states): 24 s on 16 vCPUs (AMD EPYC).", "r²SCAN+SOC single point with band energies (12 atoms, 144 k-points, bands at 17 k-points): 16 s on 16 vCPUs (AMD EPYC).", "Together these used 7.3 vCPU-hours."]}}